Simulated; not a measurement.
{"formula": "LiCoO2", "space_group": "R-3m", "property": "the elastic constants, and the bulk, shear and Young's moduli", "method": {"name": "small strains, starting from the crystal as relaxed in vdW-DF-cx", "program": "VASP 6.6.1", "run_in": "vdW-DF-cx", "as_run": ["VASP strained the relaxed crystal, in vdW-DF-cx."], "by_quantity": ["bulk modulus: vdW-DF-cx, Hill's mean"], "in_general": "The cell is strained slightly along each independent direction, its atoms are relaxed, and the elastic constants are read from the stresses, in the ground state's own method and magnetic order. The moduli are Hill's means for a dense polycrystal at 0 K. They say how a perfect crystal gives at first, and nothing of when it yields or breaks. Our DFT code, VASP or ABINIT gives the forces and stresses, and our own scripts fit the constants to them. Outside our DFT code they also relax the atoms, and they correct VASP's stress for its cutoff."}, "notes": ["VASP strained the relaxed crystal, in vdW-DF-cx."], "structure": {"cell": {"a": 2.823, "c": 13.881}, "sites": [["Li", "3a", 0, 0, 0], ["Co", "3b", 0, 0, 0.5], ["O", "6c", 0, 0, 0.2392]], "relaxed_in": "vdW-DF-cx", "starting_structure": "a measured one from the Crystallography Open Database"}, "values": {"bulk_modulus_in_GPa": 156, "shear_modulus_in_GPa": 95, "Young's_modulus_in_GPa": 238}, "notes_on_the_results": {"notes": ["Elastic constants in GPa (atoms relaxed under strains of about 1%, x along a and y in the plane of a and b): C₁₁ = 364, C₁₂ = 106, C₁₃ = 72.3, C₃₃ = 225, C₄₄ = 68.0, C₁₄ = 2.1.", "A polycrystal, by Hill's mean: bulk modulus 156 GPa, shear modulus 95.3 GPa, Young's modulus 238 GPa, Poisson's ratio 0.25."]}, "run_times": {"this_calculation": ["The learned potential PET-OMat, finite-difference Hessian to precondition DFT's relaxation, 4 runs (4 atoms): 9 to 11 s each on 4 vCPUs (AMD EPYC), summing to 40 s.", "VASP, vdW-DF-cx relaxation in a fixed cell for the elastic constants, 4 runs (4 atoms, 500 k-points, 3 steps): 65 s to 1.8 min each on 16 vCPUs, summing to 5.8 min.", "Together these used 95 vCPU-minutes."]}}